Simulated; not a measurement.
{"formula": "Ca11AlSb9", "space_group": "Iba2", "property": "spin–orbit splittings at the band edges", "method": {"name": "r²SCAN with spin–orbit coupling", "program": "dft", "known_error": "In our tests on 11 semiconductors with no atom heavier than tellurium, r²SCAN's split-off energies were typically 5% under the measured ones (in Carrier and Wei, arXiv:cond-mat/0403409), while its gaps are usually too narrow, and its spin splittings have had only one test against measurement (Sakano et al., arXiv:1205.3005)."}, "notes": ["The bands, and so the gap, were made self-consistent with spin–orbit coupling, with no atom moved.", "Coordinates of k are in the reciprocal axes of the conventional cell.", "The remaining notes are on the crystal's structure and ground state.", "The gap in r²SCAN+rVV10 is typically 20 to 30% too narrow, by our tests.", "With spin–orbit coupling a gap in r²SCAN+rVV10 is usually too narrow, so it needn't be nearer the real one than the gap without."], "caution": "The crystal's structure or ground state is in some doubt; see the notes after the results.", "values": {"r²SCAN_gap_without_the_coupling_eV": 1.24, "r²SCAN_gap_with_the_coupling_eV": 1.13, "valence_top_at": "Γ", "conduction_bottom_at": "near k = (0.04, 0.6, 0.02)", "valence_spin_splitting_meV": 0, "valence_spin_splitting_coefficient_α_eV_Å": "under 0.05", "conduction_spin_splitting_meV": 1}, "structure": {"cell": {"a": 11.769, "b": 12.456, "c": 16.72}, "sites": [["Ca", "4a", 0, 0, 0], ["Ca", "8c", 0.0728, 0.2761, 0.0188], ["Ca", "8c", 0.0925, 0.2741, 0.3383], ["Ca", "8c", 0.1611, 0.1754, 0.6786], ["Ca", "8c", 0.1833, 0.4423, 0.8067], ["Ca", "8c", 0.1829, 0.4475, 0.5507], ["Al", "4a", 0, 0, 0.2812], ["Sb", "4b", 0, 0.5, 0.4273], ["Sb", "8c", 0.0355, 0.3905, 0.181], ["Sb", "8c", 0.1306, 0.1144, 0.1761], ["Sb", "8c", 0.1425, 0.1353, 0.8651], ["Sb", "8c", 0.1764, 0.1777, 0.4972]], "relaxed_in": "r²SCAN+rVV10", "starting_structure": "a calculated one from the Materials Project"}, "ground_state": {"method": "r²SCAN+rVV10", "program": "dft", "energy_above_hull_meV_per_atom": 2, "magnetic_order": "none"}, "notes_on_the_results": {"notes": ["Without the coupling, neither edge is a threefold level that lies clear of the other bands, so no split-off energy is given.", "Spins at the valence edge: the band's two branches lie within 1 meV of each other. Near Γ they have no splitting that is linear in k, or one with a coefficient under 0.05 eV Å. The fit gives about 0.033, which is too small to be resolved here.", "Spins at the conduction edge: the band's two branches lie 1.1 meV apart. The edge lies 0.189 Å⁻¹ from the zone-boundary point k = (0, 0.5, 0.5), where time reversal makes them meet, and 127 meV lower than the band there. That is more than the splitting, so the edge has been moved by something else, and no linear coefficient describes it.", "The remaining notes are on the crystal's structure and ground state.", "The ground state's band edges weren't searched for again with spin–orbit coupling, so its gap with that may be too wide."]}, "run_times": {"this_property": ["r²SCAN single point (42 atoms, 2×2×2 k-mesh): 71 s on 4 vCPUs (Intel Xeon).", "r²SCAN single point (42 atoms, 45 k-points): 49 s on 16 vCPUs (Intel Xeon).", "r²SCAN single point with band energies, 3 runs (42 atoms, 2×2×2 k-mesh): from 47 s (bands at 25 k-points) to 1.7 min (bands at 34 k-points) on 16 vCPUs, summing to 4.1 min.", "r²SCAN+SOC single point with band energies (42 atoms, 2×2×2 k-mesh, with a search for the band edges over many further k-points): 7.8 min on 16 vCPUs (AMD EPYC).", "Together these used 3.5 vCPU-hours."]}}